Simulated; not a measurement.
{"formula": "YScNiRh", "space_group": "F-43m", "property": "optical response and colour of a metal", "method": {"name": "r²SCAN", "program": "dft", "known_error": "In our tests on 21 metals, its reflectance near 633 nm missed the measured one by 4 percentage points in the median, but by 19 to 28 in copper, TiN and AuAl₂, and in an earlier test by 38 in VN."}, "notes": ["The spectrum is that of independent particles, without local fields or spin–orbit coupling. The free electrons' damping isn't calculated, but taken as 0.1 eV. The transitions between bands are smeared by 0.1 eV, and their lifetimes, which would smooth peaks and dips, are left out.", "A reflectance is a flat surface's at normal incidence, and the colour is that of its mirror reflection in daylight. They and ε are means over polarisations. The film is free-standing and has that mean ε, and the sunlight is AM1.5G. The sphere is far smaller than the wavelength, and a value for a range is a mean over photon energy. The dip is the lowest clear local minimum from 390 to 750 nm, and its place is only rough.", "The lowest plasmon is taken as the first energy at which ε₁ rises through zero with an ε₂ under 2, or under 5 if that zero is sharp. The strongest peak of energy loss can lie far higher. Over 8 eV ε₁ often grazes zero, so the plasmon can be many eV wide, and another zero could have counted. Its energy hasn't been tested against measurement."], "values": {"unscreened_plasma_energy_of_free_electrons_eV": 5.72, "lowest_plasmon_eV": 11.94, "interband_onset_eV": null, "reflectance_percent": {"450 nm": 36, "550 nm": 37, "633 nm": 47, "650 nm": 48}, "permittivity_at_633_nm": {"ε1": -2.2, "ε2": 9.8}, "dip_in_reflectance": {"wavelength_nm": 480, "reflectance_percent": 35}, "interband_ε2": {"0.5 eV": 49, "0.75 eV": 33, "1 eV": 19, "1.25 eV": 13, "1.5 eV": 9.8, "2 eV": 9.3, "3 eV": 10, "5 eV": 7.9}, "plasmonic_quality_−ε1/ε2_at_633_nm": 0.22, "colour_CIELAB": {"L*": 69, "a*": 8, "b*": 4, "C*": 9}, "sunlight_absorbed_by_an_opaque_piece_percent": 41, "daylight_through_a_10_nm_film_percent": 45, "absorption_of_a_small_sphere_in_water_um2_per_um3": {"400 to 700 nm": 21, "700 to 1350 nm": 8.1}, "mean_interband_ε2_from_800_to_2500_nm": 23}, "structure": {"cell": {"a": 6.591}, "sites": [["Y", "4a", 0, 0, 0], ["Sc", "4b", 0.5, 0.5, 0.5], ["Ni", "4c", 0.25, 0.25, 0.25], ["Rh", "4d", 0.75, 0.75, 0.75]], "relaxed_in": "r²SCAN", "starting_structure": "a calculated one from the Alexandria database"}, "ground_state": {"method": "r²SCAN", "program": "dft", "energy_above_hull_meV_per_atom": 93, "magnetic_order": "none"}, "notes_on_the_results": {"notes": ["The mean ε₁ first rises through zero at 2.21 eV, but with an ε₂ of 8.1 that is too damped to count as a plasmon. The lowest zero that is sharp, or has little loss, is the plasmon at 11.94 eV.", "Up to 8 eV, the mean ε₂ of the transitions between bands has a local peak of 15 at 3.7 eV. It is already over 1 at 0.3 eV, the lowest energy that is looked at, so no onset is given. A clear window, in which it stays under 1 just above the plasmon, is looked for only where the plasmon lies under 5 eV.", "Between 0.5 and 5 eV, a small sphere of it in water absorbs with its most prominent peak at 2.18 eV, where its cross-section for each volume is 25 μm² per μm³ and ε is −0.49 + 8.3i. By 5 eV that cross-section has risen further, to 60. The sphere's plasmon needs ε₁ near −3.5 and a small ε₂."]}, "run_times": {"this_property": ["r²SCAN single point with independent-particle optics (4 atoms, 1,024 k-points, 72 bands, k·p interpolation between the k-points): 47 s on 4 vCPUs (Intel Xeon)."]}}